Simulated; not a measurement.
{"formula": "Ba3Fe2TiO9", "space_group": "P-3m1", "property": "electric field gradients and quadrupole couplings", "method": {"name": "r²SCAN+U (U = 2.5 eV on Fe and 1.4 eV on Ti)", "program": "dft", "known_error": "In our tests on 74 crystals, none a known magnet or with a U, 83 quadrupole couplings lay typically 10% from the measured ones, but small ones can be far off, and in four salts with nearly degenerate d orbitals Fe's Mössbauer splittings were mostly 1.6 to 3 times too large."}, "notes": ["The gradients are for atoms at rest. Vzz is the tensor's principal value of largest size. A coupling is the size of eQVzz/h, for the isotope's tabulated quadrupole moment Q (Stone, IAEA, INDC(NDS)-0833, 2021). A site's number counts its element's sites in the structure's order.", "The gradients are those of the magnetic state, whose order, uneven filling of the orbitals or slight distortion can give a site a gradient or an asymmetry that the structure's symmetry forbids. Where it makes a site's atoms differ, the largest is given. An NQR line leaves out the hyperfine field of that order, which would split it.", "The remaining notes are on the crystal's structure and ground state.", "r²SCAN+U can choose the wrong magnetic order, or give one to a crystal that really has none."], "caution": "Some of these results are doubtful; see the notes after them.", "structure": {"cell": {"a": 5.623, "c": 6.883}, "sites": [["Ba", "1a", 0, 0, 0], ["Ba", "2d", "1/3", "2/3", 0.3316], ["Fe", "2d", "1/3", "2/3", 0.8318], ["Ti", "1b", 0, 0, 0.5], ["O", "3e", 0.5, 0, 0], ["O", "6i", 0.1666, 0.8334, 0.6666]], "relaxed_in": "r²SCAN+U (U = 2.5 eV on Fe and 1.4 eV on Ti)", "starting_structure": "a calculated one from the Alexandria database"}, "values": {"sites": {"Ba1": {"Vzz_1e21_V_per_m2": 0.19, "asymmetry": 0.0, "isotope": "137Ba", "quadrupole_coupling_size_MHz": 1.07, "highest_NQR_line_MHz": 0.536}, "Ba2": {"Vzz_1e21_V_per_m2": -0.05, "asymmetry": 0.0, "isotope": "137Ba", "quadrupole_coupling_size_MHz": 0.288, "highest_NQR_line_MHz": 0.144}, "Fe": {"Vzz_1e21_V_per_m2": 0.06, "asymmetry": 0.0}, "Ti": {"Vzz_1e21_V_per_m2": -0.1, "asymmetry": 0.0, "Vzz_axis": "along c", "isotope": "49Ti", "quadrupole_coupling_size_MHz": 0.572, "highest_NQR_line_MHz": 0.123}, "O1": {"Vzz_1e21_V_per_m2": 15.6, "asymmetry": 0.01, "isotope": "17O", "quadrupole_coupling_size_MHz": 9.67, "highest_NQR_line_MHz": 2.9}, "O2": {"Vzz_1e21_V_per_m2": 7.61, "asymmetry": 0.01, "isotope": "17O", "quadrupole_coupling_size_MHz": 4.71, "highest_NQR_line_MHz": 1.41}}}, "ground_state": {"method": "r²SCAN+U", "program": "dft", "energy_above_hull_meV_per_atom": 51, "magnetic_order": "ferromagnetic"}, "notes_on_the_results": {"notes": ["At Ti, a coarser mesh of k-points changes the gradient by 30%.", "At Ba1, Ba2, Fe, O1 and O2, a coarser mesh of k-points may change the gradient by up to a quarter, or by 0.04 × 10²¹ V/m² where it is small.", "The remaining notes are on the crystal's structure and ground state.", "Another structure of this formula, one from the Materials Project in space group P6_3mc, lies 41 meV per atom below the crystal.", "The electrons with a U may settle in several states, and this is the lowest that a search found in this cell.", "The crystal comes out as a metal with its U, which suits insulators: a U favours moments, and an order of charges or orbitals that would open a gap can be missed."]}, "run_times": {"this_property": ["r²SCAN+U single point with electric field gradients, 2 runs (15 atoms, spin-polarised): 23 s (525 k-points) and 42 s (1,152 k-points) on 16 vCPUs (AMD EPYC)."]}}